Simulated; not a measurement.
{"material": "amorphous Sn₆₆Hf₁₈In₁₆ oxide", "nominal_atomic_percent": {"Hf": 6.16, "In": 5.48, "O": 65.75, "Sn": 22.6}, "how_its_cells_were_made": "The learned potential PET-MAD-S 1.6 cooled 6 melts of about 101 atoms (starting temperature 3400 to 3800 K) at 76 to 250 K/ps, with its pressure corrected to DFT's, to 45% of their starting temperature, and then to 300 K in a few ps. VASP, in r²SCAN+rVV10 without spin, then relaxed each glass's atoms and volume at 0 K. Springs kept the hot anions from pairing. So fast a quench leaves more disorder than a real glass has, and the composition may really crystallise or unmix.", "cell": "Number 5 of 6. One cell's values scatter about the glass's.", "atoms_in_the_cell": {"Hf": 6, "In": 6, "O": 67, "Sn": 23}, "structure": {"method": "A learned potential's quench, last relaxed in r²SCAN+rVV10 by our DFT code.", "cubic_cell_side_angstrom": 10.794, "positions_angstrom": {"Hf": [[1.43, 4.53, 1.93], [1.24, 5.95, 9.56], [7.95, 8.54, 1.96], [7.05, 3.18, 5.61], [3.82, 7.9, 1.27], [7.29, 0.34, 4.68]], "In": [[3.5, 4.78, 7.15], [6.14, 3.2, 1.82], [8.69, 4.83, 7.96], [9.84, 9.16, 4.78], [7.18, 8.33, 7.23], [0.12, 4.44, 4.98]], "O": [[6.59, 5.11, 1.05], [0.34, 7.52, 10.68], [8.25, 3.38, 2.22], [0.63, 1.02, 8.55], [2.0, 8.19, 2.34], [1.08, 3.69, 9.69], [4.78, 3.66, 5.64], [8.75, 4.66, 5.93], [6.04, 9.68, 5.91], [2.39, 2.98, 1.05], [6.92, 3.53, 7.6], [3.48, 0.92, 5.7], [9.93, 1.8, 0.73], [2.15, 5.89, 0.7], [5.45, 10.7, 3.65], [9.99, 5.38, 9.55], [0.33, 3.15, 3.24], [8.72, 7.63, 5.97], [9.61, 5.56, 3.66], [2.99, 9.87, 7.73], [5.17, 6.0, 8.11], [9.44, 9.48, 0.51], [6.98, 9.8, 0.53], [0.71, 2.28, 5.78], [0.75, 7.7, 5.28], [5.2, 3.56, 10.04], [8.63, 9.08, 8.58], [9.79, 3.03, 8.21], [2.98, 2.78, 7.91], [8.5, 7.02, 0.6], [6.25, 1.33, 6.14], [8.72, 10.46, 6.2], [5.3, 0.97, 8.72], [10.74, 0.22, 3.71], [1.22, 10.56, 0.65], [8.42, 0.93, 9.16], [6.04, 6.98, 5.16], [1.58, 5.44, 3.68], [7.63, 9.2, 3.94], [3.44, 8.83, 4.76], [3.08, 1.13, 10.2], [10.38, 4.64, 1.1], [9.9, 8.41, 2.81], [6.78, 4.71, 4.25], [1.17, 4.69, 6.83], [6.76, 1.59, 0.39], [6.29, 2.2, 3.81], [7.64, 6.53, 8.77], [5.67, 8.54, 2.2], [5.49, 8.99, 8.25], [3.45, 6.06, 5.52], [4.05, 6.73, 2.99], [8.21, 0.49, 2.49], [7.54, 6.79, 2.86], [4.98, 7.02, 10.6], [2.55, 1.31, 3.4], [8.58, 2.03, 4.81], [3.08, 5.08, 9.25], [0.4, 9.39, 8.78], [10.69, 7.02, 8.05], [2.44, 7.08, 8.01], [4.25, 3.87, 3.04], [2.97, 8.64, 10.2], [0.55, 10.1, 6.23], [4.61, 1.66, 1.8], [3.78, 10.01, 1.4], [7.9, 3.79, 9.95]], "Sn": [[9.91, 3.4, 10.28], [2.36, 7.23, 4.18], [5.63, 10.74, 1.62], [1.14, 8.33, 7.16], [4.78, 0.0, 7.11], [8.03, 6.26, 4.73], [5.36, 8.67, 4.24], [4.33, 2.08, 4.18], [9.56, 1.96, 2.97], [6.69, 2.26, 9.18], [4.17, 7.68, 8.82], [0.39, 8.85, 1.37], [8.58, 5.34, 1.85], [4.86, 5.34, 4.29], [9.38, 7.52, 9.61], [2.69, 0.98, 1.42], [6.14, 5.46, 9.9], [2.01, 10.4, 9.45], [9.76, 10.71, 7.93], [1.48, 0.65, 4.99], [8.47, 0.44, 0.35], [3.18, 3.17, 9.91], [0.95, 2.85, 7.68]]}}, "density": {"method": "The volume that VASP's r²SCAN+rVV10 gave after the learned potential's quench.", "known_error": "It was 4% from the measured density (root mean square) in 45 oxide glasses and dense films.", "g_per_cm3": 7.34}, "thermal_conductivity": {"method": "Calculated by the harmonic theory of Allen and Feldman, in r²SCAN+rVV10 without spin, by our plane-wave PAW DFT code. That relaxed the cell's atoms again at its volume, to 0.003 eV/Å, and found its force constants by perturbation theory, at 500 eV and Γ. They were interpolated to 4×4×4 wavevectors, with the long-ranged forces of the Born charges. A mode's diffusivity sums its couplings to the others by the heat flux, and we gave that sum's delta function a Gaussian's standard deviation of 1.1 meV, which is four spacings of the lower half of the modes. The modes have Bose–Einstein statistics, and the structure is frozen at every temperature. Anharmonicity, the long free paths of sound waves, any electrons' heat and a film's interfaces are left out.", "known_error": "It usually reads low, and it failed its check on films. For about 55 bulk oxide glasses at room temperature, it gave a median 0.8 of the measured value, and 0.65 to 1.1 for eight in ten. About a quarter of those were measured as diffusivities, which we multiplied by our own heat capacities. For 19 oxide and nitride films the median was 0.8 too, but that range was 0.5 to 1.6, and it predicted the changes between one laboratory's films no better than assuming none. In–Zn and In–Ga–Zn oxides read 0.45 to 0.75, and no oxide of Hf or Zr could be checked. Other temperatures are nearly unchecked, and the cold values can be much lower still, as Si₃N₄'s was at 100 K.", "at_300_k_w_per_m_k": 0.837, "along_x_y_and_z_at_300_k_w_per_m_k": [0.792, 0.871, 0.848], "by_temperature_w_per_m_k": {"100 K": 0.418, "150 K": 0.576, "200 K": 0.694, "250 K": 0.777, "300 K": 0.837, "400 K": 0.91, "500 K": 0.95, "600 K": 0.974}}, "dielectric_response": {"method": "Perturbation theory in r²SCAN+rVV10 by our DFT code, on a shifted 2×2×2 mesh, with the ions' part from the harmonic modes at Γ. One soft mode can dominate that part in a cell.", "known_error": "These weren't themselves checked against measurements. In 356 oxide cells both constants were a median 2% above those of a method in VASP, whose static constant erred by about 25% against measured oxides. That one was 1.6 to 1.8 times too high for five of nine films with much La or Zr, and only 0.4 to 0.6 of the four highest measured constants, those of Nb₂O₅, SrTa₂O₆, LaLuO₃ and a bismuth borate.", "electronic_dielectric_constant": 4.46, "static_dielectric_constant": 17.3, "mean_born_charges_e": {"Hf": 4.86, "In": 3.45, "O": -2.17, "Sn": 4.16}}, "notes_on_the_results": {"remarks": ["1 of the 6 melts showed Bragg peaks at first, and ended amorphous only when cooled again, faster."]}, "run_times": ["r²SCAN+rVV10 relaxation, perturbation theory with a field and Allen–Feldman sums in our DFT code (102 atoms): 672 s on 16 vCPUs (AMD EPYC)."]}